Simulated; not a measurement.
{"formula": "C9H14Cl2OTi", "space_group": "P2_1", "property": "spin–orbit splittings at the band edges", "method": {"name": "r²SCAN with spin–orbit coupling", "program": "dft", "known_error": "In our tests on 11 semiconductors with no atom heavier than tellurium, r²SCAN's split-off energies were typically 5% under the measured ones (in Carrier and Wei, arXiv:cond-mat/0403409), while its gaps are usually too narrow, and its spin splittings have had only one test against measurement (Sakano et al., arXiv:1205.3005)."}, "notes": ["The bands, and so the gap, were made self-consistent with spin–orbit coupling, with no atom moved.", "Coordinates of k are in the reciprocal axes of the conventional cell.", "The remaining notes are on the crystal's structure and ground state.", "In a crystal of molecules, the gap in r²SCAN+rVV10 was typically 35 to 45% narrower than by G₀W₀ in our tests."], "values": {"r²SCAN_gap_without_the_coupling_eV": 2.71, "r²SCAN_gap_with_the_coupling_eV": 2.71, "valence_top_at": "zone-boundary point k = (0, 0, 0.5)", "conduction_bottom_at": "near k = (0.49, 0.01, 0.02)", "valence_spin_splitting_meV": 0, "valence_spin_splitting_coefficient_α_eV_Å": "under 0.05", "conduction_spin_splitting_meV": 0, "conduction_spin_splitting_coefficient_α_eV_Å": "under 0.05"}, "structure": {"cell": {"a": 6.796, "b": 9.093, "c": 9.06, "beta": 109.13}, "sites": [["Ti", "2a", 0.1756, 0.0038, 0.2156], ["H", "2a", 0.1105, 0.3927, 0.0476], ["H", "2a", 0.1229, 0.5882, 0.0501], ["H", "2a", 0.1435, 0.0832, 0.5723], ["H", "2a", 0.1932, 0.413, 0.5723], ["H", "2a", 0.2182, 0.8945, 0.6048], ["H", "2a", 0.2214, 0.1721, 0.9401], ["H", "2a", 0.2297, 0.4867, 0.9253], ["H", "2a", 0.2133, 0.8777, 0.915], ["H", "2a", 0.2527, 0.5972, 0.5417], ["H", "2a", 0.3488, 0.4562, 0.3514], ["H", "2a", 0.3858, 0.0352, 0.7161], ["H", "2a", 0.4765, 0.3195, 0.491], ["H", "2a", 0.4896, 0.2421, 0.2223], ["H", "2a", 0.4718, 0.7667, 0.1812], ["C", "2a", 0.1048, 0.4906, 0.9764], ["C", "2a", 0.274, 0.007, 0.6019], ["C", "2a", 0.3149, 0.0958, 0.0262], ["C", "2a", 0.3094, 0.9408, 0.0131], ["C", "2a", 0.3204, 0.4895, 0.5805], ["C", "2a", 0.4548, 0.1325, 0.175], ["C", "2a", 0.4378, 0.4367, 0.4744], ["C", "2a", 0.4455, 0.8821, 0.1538], ["C", "2a", 0.4631, 0.5005, 0.7451], ["O", "2a", 0.3723, 0.021, 0.4853], ["Cl", "2a", 0.0436, 0.2148, 0.2867], ["Cl", "2a", 0.095, 0.7787, 0.2973]], "relaxed_in": "r²SCAN+rVV10", "starting_structure": "a measured one from the Crystallography Open Database"}, "ground_state": {"method": "r²SCAN+rVV10", "program": "dft", "energy_above_hull_meV_per_atom": 184, "magnetic_order": "none"}, "notes_on_the_results": {"notes": ["Without the coupling, neither edge is a threefold level that lies clear of the other bands, so no split-off energy is given.", "Spins at the valence edge: the band's two branches lie within 1 meV of each other. Near the zone-boundary point k = (0, 0, 0.5) they have no splitting that is linear in k, or one with a coefficient under 0.05 eV Å.", "Spins at the conduction edge: the band's two branches lie within 1 meV of each other. Near the zone-boundary point k = (0.5, 0, 0) they have no splitting that is linear in k, or one with a coefficient under 0.05 eV Å."]}, "run_times": {"this_property": ["r²SCAN single point, 2 runs (54 atoms): 13 s (20 k-points) and 33 s (72 k-points) on 16 vCPUs (Intel Xeon).", "r²SCAN single point with band energies, 3 runs (54 atoms, 20 k-points): from 22 s (bands at 10 k-points) to 62 s (bands at 72 k-points) on 16 vCPUs (Intel Xeon), summing to 1.8 min.", "r²SCAN+SOC single point with band energies (54 atoms, 20 k-points, with a search for the band edges over many further k-points): 2.3 min on 16 vCPUs (Intel Xeon).", "Together these used 79 vCPU-minutes."]}}